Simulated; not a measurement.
{"title": "Solution and diffusion of O in amorphous W₆₄B₂₀N₁₆", "host": "amorphous W₆₄B₂₀N₁₆", "guest": "O", "method": "Plane-wave PAW DFT in VASP 6.6.1, as means over periodic cells of 100 to 120 atoms that learned potentials quenched. The learned potential PET-MAD-S 1.6 mapped the guest's sites and hops. r²SCAN chose among them, and relaxed the lowest site and the highest saddle. PBEsol and RPBE are single points on those structures, scaled to their own volumes of the host, and may themselves prefer others. The searches, relaxations and vibrations used 400 eV, the k-point (¼, ¼, ¼), Gaussian smearing of 0.15 eV and, for most elements, cheaper PAW files. The final single points used 500 eV, a shifted 2×2×2 mesh and smearing of 0.1 eV, extrapolated to none, with the files B_GW, N_GW_new, O_GW_new, W_sv. Atoms were moved without spin. r²SCAN's final run was repeated from starting moments for the glass alone, and for another structure if that or a rough test of its own gained over 0.01 eV. The lower counts, and the other methods have no spin. r²SCAN favours moments, so a few μB in a cell needn't mean that the real glass is magnetic. The potential's own forces on the glass alone were subtracted from it, and we added weak springs against the glass's rearrangements, which it puts too low. Sites and tops were ranked by DFT's single points, less the potential's estimate of their further relaxation, and it also chose the steps of DFT's relaxations. The highest saddle was converged on DFT's forces, has a negative curvature along its mode, and was relaxed to both sides. The energies of the other sites and tops are r²SCAN's single points at structures that the potential relaxed, and so are too high, and can lie over the converged saddle. The chain's neighbours and jumps are all the potential's, and its sample of places is spread evenly over the potential's ranking.", "lab_check": "This sort of case hasn't been checked against measurements. For H in metallic glasses, the same calculation mostly gave barriers that were too high, by 30 to 80%, and too low a D.", "known_errors": "Six cells with H, O or F were repeated in r²SCAN in four ways: on a 3×3×3 mesh, at 600 eV with more exact PAW files, relaxed on the final settings, and in a second program (our DFT code). The activation energy of diffusion moved by at most 0.08 eV or 6%, and the solution energy by at most 0.03 eV or 14% for H, and 0.11 eV or 3% for O and F. The search can err by more. A harder map, from another seed, changed neither energy in three cells with H. In six with O or F it left the solution energy alone, and changed the activation energy by −7 to +3%, or once by −13% through a fall of the glass's own. In three with Cl it moved the solution energy by −0.9 to +0.2 eV (up to 70%), and the activation energy by −8 to +39%. Relaxing four more sites in DFT gave a lower total energy in 2 of 12 cells with O or F, by 8 and 24% of the activation energy, perhaps through falls of the glass's own. No other guest had these tests. They came before a further search, with the guest in each host atom's place, which a cell names if it had it. Between the cells of one glass, the activation energy of diffusion has a standard deviation of about 15%. The solution energy's is 0.06 eV for H in alloys and 0.2 eV in nitrides and carbides (of a typical 0.4 eV), 0.2 to 0.3 eV for N, O and F (about 10%), 0.3 to 0.4 eV for B, C and Cl (35 to 50%), and 0.2, 0.45 and 0.7 eV for He, S and Ar (about 20%). Br's is 0.7 eV, as large as its typical value. A smaller difference between two hosts may be chance.", "the_host": {"cells": "3 periodic cells with no surface, chosen from four or five for a low energy and no strong Bragg peak, though so small a cell can be partly ordered or demixed. Learned potentials quenched them from the melt (NEP89, under 1 GPa, at about 10 and 200 K/ps; PET-MAD-S 1.6 at about 400 K/ps), with springs to keep hot anions from pairing. The learned PET-MAD-S 1.6 annealed each briefly and kept whichever of 630 or more local disturbances, swaps of unlike atoms among them, lowered it, and r²SCAN relaxed it to about zero stress, in our DFT code, which also gave its density and modulus. Such a glass can still settle further, and a deposited film can be more porous, less pure or crystalline.", "atoms_in_a_cell": {"B": 22, "N": 18, "W": 70}, "density_g_cm3": 16.06, "rough_bulk_modulus_GPa": 290.0}, "definitions": "The guest is one added, neutral atom in a cell of fixed size. No atom is taken out, so a slow reaction with the film could end lower. Its solution energy is that of the lowest site found, over the glass and one atom's share of triplet O₂ gas, in the same method. The activation energy of permeation is that of the highest saddle on the lowest chain of hops found that repeats without end, in whichever direction is easiest, from the same zero, and can be negative. That of diffusion is the difference of the two. Both are for a dilute guest that has found the lowest site, with no pores, surfaces or other guests, and none of the three includes vibrations. A chain restores the glass once in each period, so any easier way that leaves it changed, as by trading places with its atoms, is missed. Sites at which the potential shows that the glass has had a fall of its own aren't used. Where DFT still finds that the glass's moves at the site or the saddle lower it without the guest, that energy counts from the lower glass. The guest's own damage can hide such a fall, and none is taken out of the total energies of the chain and the other places. Vibrations are the guest's own, harmonic, with the host held, and at the saddle the two highest count. All three can be real there, since the unstable mode also moves the host. A zero-point term is to be added to its energy. D can be off by several orders of magnitude, and by most when cold. It's the chain's mean squared jump times the quantum harmonic rate from the lowest site over the highest saddle, with no tunnelling, no other sites filled and no other saddles. Its mean over the cells is geometric. A partial volume comes from the rise in pressure and the host's rough bulk modulus, and so does the estimated change at a relaxed volume, which isn't included in any value. Neighbours are at most 15% farther than the nearest atom, or 28% once each distance is divided by the sum of the two covalent radii. atoms_near gives the x, y and z from the guest, in Å, of the atoms within 3.4 Å. Charges are Bader's.", "means_over_the_cells": {"solution_energy_eV": {"r²SCAN": -2.69, "PBEsol": -2.69, "RPBE": -2.09}, "activation_energy_of_permeation_eV": {"PBEsol": -0.38, "RPBE": -0.02}, "activation_energy_of_diffusion_eV": {"r²SCAN": 2.32, "PBEsol": 2.31, "RPBE": 2.07}, "zero-point_terms_eV": {"r²SCAN": {"solution_energy": 0.04, "activation_energy_of_permeation": 0.02, "activation_energy_of_diffusion": -0.02}}, "log10_of_D_in_m²_per_s": {"25 °C": {"r²SCAN": -46.0, "PBEsol": -45.7, "RPBE": -41.7, "spread": 4.3}, "100 °C": {"r²SCAN": -38.1, "PBEsol": -37.9, "RPBE": -34.7, "spread": 3.4}, "400 °C": {"r²SCAN": -24.1, "PBEsol": -24.0, "RPBE": -22.2, "spread": 1.9}}, "log10_of_the_ideal_gas's_pressure_in_bar_that_half_fills_the_lowest_site": {"25 °C": {"r²SCAN": -80.9, "PBEsol": -80.8, "RPBE": -60.5, "spread": 20.4}, "100 °C": {"r²SCAN": -62.7, "PBEsol": -62.6, "RPBE": -46.4, "spread": 16.3}, "400 °C": {"r²SCAN": -30.5, "PBEsol": -30.5, "RPBE": -21.5, "spread": 9.0}}}, "methods_agree_on_the_sign_of": {"solution_energy": true, "activation_energy_of_permeation": true}, "methods'_spread_as_a_%_of_the_activation_energy_of_diffusion": 11, "by_cell": {"cell 1": {"search": "On the potential, 220 starts, 100 shakes of the lower sites and 711 rough paths gave sites at 171 places over 1 Å apart, and 53 saddles. No saddles were found to join 38 of the paths that were refined, which count by their highest points. In its further search for the lowest site, 1139 starts had the guest in a host atom's place, and that atom in a hole beside it.", "solution_energy_eV": {"r²SCAN": -2.37, "PBEsol": -2.43, "RPBE": -1.84}, "activation_energy_of_permeation_eV": {"PBEsol": 0.0, "RPBE": 0.21}, "activation_energy_of_diffusion_eV": {"r²SCAN": 2.15, "PBEsol": 2.44, "RPBE": 2.05}, "r²SCAN": {"lowest_site": {"neighbours_Å": "W 2.01, W 2.04, W 2.08, W 2.11", "charge_e": -1.25, "cell's_moment_μB": {"with_the_guest": 0.0, "glass_alone": 0.0}, "wavenumbers_per_cm": "519, 567, 636", "partial_volume_Å³": 8.2, "estimated_change_at_a_relaxed_volume_eV": -0.12, "host's_largest_move_Å": "W 0.80", "without_the_guest": "the glass relaxes to another state, at +0.04 eV on the searches' settings", "atoms_near": "W -0.92 -0.76 -1.62; W -1.67 0.33 1.14; W 0.72 -1.83 0.66; W 2.02 0.12 -0.59; N 1.26 2.05 -0.80; N -0.19 0.40 2.76; B -2.47 1.76 -0.27; W -0.44 3.03 0.02; W 1.92 0.21 2.40; W 0.32 1.75 -2.62"}, "highest_saddle": {"neighbours_Å": "W 1.97, W 2.02, W 2.05, W 2.36", "charge_e": -1.23, "cell's_moment_μB": {"with_the_guest": 0.0, "glass_alone": 0.0}, "wavenumbers_per_cm": "119, 516, 687", "partial_volume_Å³": 15.4, "estimated_change_at_a_relaxed_volume_eV": -0.29, "host's_largest_move_Å": "B 0.72", "without_the_guest": "the glass relaxes back", "atoms_near": "W 0.05 -1.96 0.14; W -2.00 0.22 -0.10; W 0.63 1.62 1.08; B -0.23 1.98 -1.09; W 1.70 0.64 -1.50; N 2.31 0.64 0.71; N 2.00 -1.82 -0.39; W 2.50 -1.20 1.51; W -0.67 -0.22 -3.08; N -0.54 1.48 2.76; B 1.24 2.81 -0.94; W -2.45 -2.18 -0.81"}, "total_energies_over_the_lowest_site's_on_the_searches'_settings_eV": {"an_even_sample_of_the_places": [["3 W", 0.97], ["4 W", 1.63], ["4 W", 1.54], ["4 W", 2.1], ["1 B, 4 W", 2.19], ["1 B, 4 W", 2.33], ["1 B, 3 W", 2.58], ["5 W", 3.2], ["4 W", 3.64], ["2 B, 2 W", 3.83]], "one_period_of_the_chain": [{"from": "4 W", "site_eV": 2.03, "jump_Å": 2.3, "through": "4 W", "converged_saddle_eV": 2.18}, {"from": "4 W", "site_eV": 0.68, "jump_Å": 1.7, "through": "4 W", "top_eV": 1.1}, {"from": "5 W", "site_eV": 0.34, "jump_Å": 0.1, "through": "5 W", "rough_path's_top_eV": 0.71}, {"from": "5 W", "site_eV": 0.76, "jump_Å": 2.6, "through": "4 W", "rough_path's_top_eV": 1.58}, {"from": "5 W", "site_eV": 1.6, "jump_Å": 0.5, "through": "5 W", "top_eV": 1.53}, {"from": "4 W", "site_eV": 1.45, "jump_Å": 0.9, "through": "4 W", "top_eV": 1.6}, {"from": "4 W", "site_eV": 1.08, "jump_Å": 1.1, "through": "3 W", "top_eV": 1.65}, {"from": "3 W", "site_eV": 1.46, "jump_Å": 3.0, "through": "3 W", "rough_path's_top_eV": 2.05}, {"from": "3 W", "site_eV": 1.06, "jump_Å": 1.9, "through": "3 W", "rough_path's_top_eV": 2.03}, {"from": "4 W", "site_eV": 0.48, "jump_Å": 1.8, "through": "3 W", "rough_path's_top_eV": 0.94}, {"from": "3 W", "site_eV": 0.77, "jump_Å": 1.6, "through": "2 W", "top_eV": 2.12}, {"from": "1 B, 4 W", "site_eV": 1.75, "jump_Å": 0.2, "through": "1 B, 4 W", "top_eV": 1.85}, {"from": "1 B, 4 W", "site_eV": 1.75, "jump_Å": 0.8, "saddle": "none on the potential"}, {"from": "1 B, 5 W", "site_eV": 2.11, "jump_Å": 0.8, "through": "1 B, 5 W", "top_eV": 2.23}, {"from": "1 B, 3 W", "site_eV": 1.7, "jump_Å": 0.5, "through": "1 B, 3 W", "top_eV": 1.76}, {"from": "1 B, 3 W", "site_eV": 1.57, "jump_Å": 0.2, "saddle": "none on the potential"}, {"from": "1 B, 3 W", "site_eV": 1.85, "jump_Å": 0.2, "through": "1 B, 3 W", "top_eV": 1.98}, {"from": "1 B, 3 W", "site_eV": 1.83, "jump_Å": 1.1, "through": "1 B, 4 W", "top_eV": 2.28}, {"from": "1 B, 3 W", "site_eV": 2.1, "jump_Å": 0.4, "through": "1 B, 5 W", "top_eV": 2.15}, {"from": "1 B, 5 W", "site_eV": 2.22, "jump_Å": 0.6, "through": "1 B, 5 W", "top_eV": 2.26}, {"from": "1 B, 3 W", "site_eV": 1.74, "jump_Å": 2.0, "through": "3 W", "converged_saddle_eV": 2.15}, {"from": "4 W", "site_eV": 1.7, "jump_Å": 0.1, "through": "4 W", "top_eV": 2.06}, {"from": "4 W", "site_eV": 1.35, "jump_Å": 1.5, "through": "3 W", "rough_path's_top_eV": 2.03}, {"from": "4 W", "site_eV": 1.26, "jump_Å": 0.0, "saddle": "none on the potential"}, {"from": "4 W", "site_eV": 1.41, "jump_Å": 0.9, "saddle": "none on the potential"}, {"from": "1 B, 4 W", "site_eV": 2.43, "jump_Å": 1.0, "through": "1 B, 4 W", "converged_saddle_eV": 2.1}, {"from": "1 B, 4 W", "site_eV": 2.44, "jump_Å": 0.2, "through": "1 B, 4 W", "converged_saddle_eV": 2.12}]}}}, "cell 2": {"search": "On the potential, 220 starts, 100 shakes of the lower sites and 722 rough paths gave sites at 166 places over 1 Å apart, and 56 saddles. No saddles were found to join 24 of the paths that were refined, which count by their highest points. In its further search for the lowest site, 1147 starts had the guest in a host atom's place, and that atom in a hole beside it.", "solution_energy_eV": {"r²SCAN": -3.01, "PBEsol": -2.85, "RPBE": -2.31}, "activation_energy_of_permeation_eV": {"PBEsol": -0.53, "RPBE": -0.13}, "activation_energy_of_diffusion_eV": {"r²SCAN": 2.57, "PBEsol": 2.33, "RPBE": 2.19}, "r²SCAN": {"lowest_site": {"neighbours_Å": "W 2.17, W 2.19, W 2.19, W 2.21, N 2.46", "charge_e": -1.2, "cell's_moment_μB": {"with_the_guest": 0.0, "glass_alone": 0.0}, "wavenumbers_per_cm": "372, 444, 484", "partial_volume_Å³": 4.6, "estimated_change_at_a_relaxed_volume_eV": -0.06, "host's_largest_move_Å": "W 1.08", "without_the_guest": "the glass relaxes to another state, at +0.00 eV on the searches' settings", "atoms_near": "W 0.38 -1.89 0.99; W -1.37 1.37 1.01; W -1.65 -0.38 -1.39; W 2.14 -0.38 -0.40; N -1.50 1.64 -1.06; N -1.27 -2.14 -0.25; B 1.66 -0.21 1.88; N -1.42 0.01 2.48; N 0.11 3.03 0.51; W -2.54 -1.29 1.17; N 2.53 1.68 -0.61; W 0.08 -2.66 -1.73; W 2.17 1.86 1.42; W 0.71 -0.46 -3.09; W 0.13 2.89 -1.50; N 1.01 1.54 -2.76; B 2.06 -2.61 -0.46"}, "highest_saddle": {"neighbours_Å": "W 1.93, W 1.98, W 2.10", "charge_e": -1.16, "cell's_moment_μB": {"with_the_guest": 0.0, "glass_alone": 0.0}, "wavenumbers_per_cm": "233i, 566, 669", "partial_volume_Å³": 10.6, "estimated_change_at_a_relaxed_volume_eV": -0.17, "host's_largest_move_Å": "N 0.56", "without_the_guest": "the glass relaxes back", "atoms_near": "W 1.47 -1.24 -0.12; W 0.06 0.67 -1.86; W -1.82 0.03 1.06; N -0.17 -0.03 2.40; B -1.17 2.18 0.36; W 1.24 2.32 -0.16; B -2.35 1.43 -0.59; W -0.89 -2.14 -1.65; B -0.11 -2.83 0.49; W -0.20 1.99 2.44; W 0.58 -1.87 2.57; W 2.30 0.65 2.32"}, "total_energies_over_the_lowest_site's_on_the_searches'_settings_eV": {"an_even_sample_of_the_places": [["3 W", 1.53], ["4 W", 1.55], ["4 W", 1.99], ["1 N, 4 W", 2.21], ["3 W", 2.86], ["1 B, 4 W", 2.7], ["4 W", 3.29], ["1 B, 5 W", 3.5], ["1 B, 4 W", 3.6], ["1 B, 4 W", 4.93]], "one_period_of_the_chain": [{"from": "4 W", "site_eV": 2.52, "jump_Å": 1.1, "through": "3 W", "converged_saddle_eV": 2.58}, {"from": "4 W", "site_eV": 1.88, "jump_Å": 1.4, "through": "1 B, 4 W", "top_eV": 2.69}, {"from": "1 B, 4 W", "site_eV": 2.51, "jump_Å": 0.8, "through": "1 B, 5 W", "converged_saddle_eV": 2.45}, {"from": "1 B, 3 W", "site_eV": 2.77, "jump_Å": 0.2, "saddle": "none on the potential"}, {"from": "1 B, 3 W", "site_eV": 2.66, "jump_Å": 1.4, "through": "1 B, 3 W", "top_eV": 2.78}, {"from": "1 B, 3 W", "site_eV": 1.69, "jump_Å": 2.0, "through": "1 B, 3 W", "rough_path's_top_eV": 2.52}, {"from": "4 W", "site_eV": 1.84, "jump_Å": 1.2, "through": "4 W", "top_eV": 1.87}, {"from": "4 W", "site_eV": 0.99, "jump_Å": 0.0, "through": "4 W", "top_eV": 1.39}, {"from": "4 W", "site_eV": 1.24, "jump_Å": 1.5, "through": "3 W", "top_eV": 2.52}, {"from": "4 W", "site_eV": 2.41, "jump_Å": 0.5, "through": "1 B, 4 W", "top_eV": 2.65}, {"from": "1 B, 4 W", "site_eV": 2.6, "jump_Å": 1.4, "through": "1 B, 2 W", "top_eV": 2.75}, {"from": "1 B, 2 W", "site_eV": 2.35, "jump_Å": 2.8, "through": "1 B, 1 W", "rough_path's_top_eV": 2.39}, {"from": "4 W", "site_eV": 1.93, "jump_Å": 2.2, "through": "1 B, 2 W", "rough_path's_top_eV": 1.9}, {"from": "1 B, 2 W", "site_eV": 1.96, "jump_Å": 0.9, "through": "1 B, 2 W", "top_eV": 1.84}, {"from": "1 B, 4 W", "site_eV": 1.34, "jump_Å": 0.6, "through": "1 B, 4 W", "rough_path's_top_eV": 1.64}, {"from": "5 W", "site_eV": 0.84, "jump_Å": 0.0, "through": "5 W", "top_eV": 1.13}, {"from": "5 W", "site_eV": 1.07, "jump_Å": 0.3, "through": "5 W", "top_eV": 1.15}, {"from": "4 W", "site_eV": 1.11, "jump_Å": 2.0, "through": "3 W", "top_eV": 1.64}, {"from": "4 W", "site_eV": 1.11, "jump_Å": 0.5, "through": "1 B, 4 W", "top_eV": 1.48}, {"from": "1 B, 4 W", "site_eV": 1.39, "jump_Å": 1.6, "through": "1 B, 4 W", "top_eV": 2.37}, {"from": "1 B, 3 W", "site_eV": 1.69, "jump_Å": 1.1, "through": "1 B, 3 W", "top_eV": 2.68}, {"from": "3 W", "site_eV": 2.64, "jump_Å": 1.0, "through": "1 B, 3 W", "top_eV": 2.75}, {"from": "1 B, 3 W", "site_eV": 1.74, "jump_Å": 0.0, "through": "1 B, 3 W", "top_eV": 1.97}, {"from": "1 B, 3 W", "site_eV": 1.76, "jump_Å": 1.7, "through": "1 B, 3 W", "top_eV": 2.57}, {"from": "1 B, 3 W", "site_eV": 1.87, "jump_Å": 1.3, "through": "1 B, 4 W", "top_eV": 2.0}, {"from": "4 W", "site_eV": 1.99, "jump_Å": 0.3, "through": "4 W", "top_eV": 1.98}, {"from": "4 W", "site_eV": 1.84, "jump_Å": 1.2, "through": "3 W", "top_eV": 2.81}, {"from": "4 W", "site_eV": 2.69, "jump_Å": 0.6, "through": "4 W", "top_eV": 2.68}, {"from": "4 W", "site_eV": 2.55, "jump_Å": 1.0, "through": "6 W", "top_eV": 2.78}, {"from": "5 W", "site_eV": 2.24, "jump_Å": 1.3, "through": "5 W", "rough_path's_top_eV": 2.73}, {"from": "4 W", "site_eV": 1.36, "jump_Å": 1.3, "through": "3 W", "top_eV": 2.73}]}}}, "cell 3": {"search": "On the potential, 220 starts, 100 shakes of the lower sites and 818 rough paths gave sites at 160 places over 1 Å apart, and 45 saddles. No saddles were found to join 24 of the paths that were refined, which count by their highest points. In its further search for the lowest site, 1124 starts had the guest in a host atom's place, and that atom in a hole beside it.", "solution_energy_eV": {"r²SCAN": -2.7, "PBEsol": -2.79, "RPBE": -2.11}, "activation_energy_of_permeation_eV": {"PBEsol": -0.63, "RPBE": -0.14}, "activation_energy_of_diffusion_eV": {"r²SCAN": 2.25, "PBEsol": 2.16, "RPBE": 1.97}, "r²SCAN": {"lowest_site": {"neighbours_Å": "W 1.99, W 2.19, W 2.21, W 2.27", "charge_e": -1.21, "cell's_moment_μB": {"with_the_guest": 0.0, "glass_alone": 0.0}, "wavenumbers_per_cm": "348, 352, 570", "partial_volume_Å³": 4.3, "estimated_change_at_a_relaxed_volume_eV": -0.05, "host's_largest_move_Å": "N 2.44", "without_the_guest": "the glass relaxes to another state, at +0.82 eV on the searches' settings", "atoms_near": "W -1.92 0.17 -0.46; W 1.37 0.46 -1.64; W 1.43 -1.66 0.34; W -0.22 0.77 2.12; N 1.53 -0.37 1.96; N -1.37 -1.49 -1.69; N -0.37 -2.43 1.07; N 1.35 2.24 -0.77; W 2.25 1.57 1.14; B -1.69 2.29 1.40; N -2.24 1.92 -1.30; W 0.50 -2.21 -2.52"}, "highest_saddle": {"neighbours_Å": "W 1.97, W 2.03, W 2.18", "charge_e": -1.16, "cell's_moment_μB": {"with_the_guest": 0.0, "glass_alone": 0.0}, "wavenumbers_per_cm": "248i, 520, 571", "partial_volume_Å³": 8.5, "estimated_change_at_a_relaxed_volume_eV": -0.11, "host's_largest_move_Å": "W 0.60", "without_the_guest": "the glass relaxes back", "atoms_near": "W -0.58 -1.89 0.07; W -1.51 0.61 -1.22; W 0.54 0.55 2.04; B 0.78 2.22 0.37; N 2.20 -0.27 1.17; W -2.19 -0.02 1.50; B -0.81 2.26 1.27; W 1.31 1.70 -1.85; W 2.78 -0.71 -0.78; W 0.55 -1.52 -2.59; N -0.77 0.05 -3.01; W 1.57 -2.16 1.75; N -1.23 -2.40 -1.91"}, "total_energies_over_the_lowest_site's_on_the_searches'_settings_eV": {"an_even_sample_of_the_places": [["1 B, 4 W", 1.34], ["4 W", 1.37], ["1 N, 4 W", 1.99], ["4 W", 1.82], ["3 W", 2.01], ["4 W", 2.84], ["1 B, 3 W", 2.56], ["1 B, 3 W", 3.17], ["1 B, 3 W", 3.47], ["1 B, 3 W", 3.72]], "one_period_of_the_chain": [{"from": "5 W", "site_eV": 0.66, "jump_Å": 2.1, "through": "3 W", "converged_saddle_eV": 2.28}, {"from": "4 W", "site_eV": 0.91, "jump_Å": 2.0, "through": "3 W", "top_eV": 2.09}, {"from": "4 W", "site_eV": 1.24, "jump_Å": 2.0, "through": "4 W", "top_eV": 2.36}, {"from": "5 W", "site_eV": 1.5, "jump_Å": 2.7, "through": "1 B, 5 W", "rough_path's_top_eV": 2.64}, {"from": "1 B, 5 W", "site_eV": 1.67, "jump_Å": 1.3, "through": "1 B, 4 W", "top_eV": 2.0}, {"from": "1 B, 3 W", "site_eV": 1.63, "jump_Å": 0.8, "saddle": "none on the potential"}, {"from": "1 B, 3 W", "site_eV": 1.16, "jump_Å": 0.6, "through": "1 B, 4 W", "top_eV": 1.22}, {"from": "1 B, 3 W", "site_eV": 1.0, "jump_Å": 2.9, "through": "3 W", "rough_path's_top_eV": 2.72}, {"from": "4 W", "site_eV": 1.66, "jump_Å": 1.3, "saddle": "none on the potential"}]}}}}, "doubts": ["Some of these results are doubtful; see the notes after them."], "notes_on_the_results": {"doubts": ["In cell 3, at the lowest site one of the host's N atoms has moved 2.4 Å, to another place. The search can miss lower sites of that sort, and the way to this one wasn't calculated."]}, "run_times": ["r²SCAN relaxation of the glass alone, in VASP, 3 runs (110 atoms): 374 to 596 s each on 16 vCPUs (AMD EPYC, Intel Xeon).", "a map of the guest's sites and hops on the learned potential PET-MAD-S 1.6, 3 runs (111 atoms): 4,262 to 16,690 s each on 32 vCPUs (AMD EPYC).", "r²SCAN single points, relaxations and vibrations at the guest's sites, in VASP, 6 runs (111 atoms): 625 to 2,970 s each on 32 vCPUs (AMD EPYC, Intel Xeon).", "final r²SCAN single point without spin, in VASP, 10 runs (110 to 111 atoms): 768 to 1,738 s each on 32 vCPUs (AMD EPYC, Intel Xeon).", "final r²SCAN single point with spin, in VASP, 3 runs (110 atoms): 1,458 to 3,373 s each on 32 vCPUs (AMD EPYC, Intel Xeon).", "r²SCAN single points with and without spin, in VASP, 7 runs (111 atoms): 468 to 677 s each on 16 vCPUs (AMD EPYC, Intel Xeon).", "final PBEsol single point without spin, in VASP, 10 runs (110 to 111 atoms): 409 to 754 s each on 32 vCPUs (AMD EPYC, Intel Xeon).", "final RPBE single point without spin, in VASP, 10 runs (110 to 111 atoms): 442 to 908 s each on 32 vCPUs (AMD EPYC, Intel Xeon).", "r²SCAN relaxation of the glass with its guest taken out, in VASP, 7 runs (110 atoms): 549 to 1,412 s each on 16 vCPUs (AMD EPYC, Intel Xeon).", "r²SCAN single points, saddles and vibrations along the guest's chains of hops, in VASP, 3 runs (111 atoms): 3,424 to 24,631 s each on 32 vCPUs (AMD EPYC, Intel Xeon).", "the guest in the host's atoms' places, on the learned potential PET-MAD-S 1.6, 3 runs (111 atoms): 1,808 to 2,115 s each on 32 vCPUs (Intel Xeon).", "r²SCAN single points of the guest's gas or crystal, in VASP (2 atoms): 526 s on 16 vCPUs (AMD EPYC).", "PBEsol single points of the guest's gas or crystal, in VASP (2 atoms): 488 s on 16 vCPUs (AMD EPYC).", "RPBE single points of the guest's gas or crystal, in VASP (2 atoms): 416 s on 16 vCPUs (AMD EPYC)."]}